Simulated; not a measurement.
{"formula": "CuAmBr6", "space_group": "C2/m", "property": "relaxed structure and formation energy", "method": {"name": "r²SCAN+U+rVV10 (U = 3 eV on Cu)", "program": "dft", "known_error": "On oxides, oxysalts and halides of mono- and divalent Cu in our tests, each left out of the fit of its elements' energies, it missed measured formation enthalpies by 0.02 eV per atom on average."}, "notes": ["DFT took every step of the relaxation. No distortion of lower symmetry was looked for, except any that an order of spins or orbitals brings, so the crystal may be unstable against one.", "The values with spin–orbit coupling rest on a further run, with no atom moved and the spins started along c. All the others leave it out. With Pa to Cm we haven't tested the coupling's effect on the formation energy against measurement, and it can differ much between functionals and between programs.", "The hull is built from a list of measured and predicted phases of these elements, in the same method. Most of those were relaxed by a learned potential and then loosely by DFT, which in a few left the potential's cell as it was.", "The energies of the metals with a U, and of O₂, F₂ and Cl₂, each have a shift that is fitted to measured formation enthalpies.", "The density takes Am's mass number as 243.", "A label such as Br1 counts that element's sites, in the structure's order.", "Our list of phases has no other structure of this formula, so none was compared.", "Nearly all the compounds of Am from which the hull is built are copies of like elements' compounds, so a missing competing phase is likelier than usual.", "A partly filled 5f shell has several states in r²SCAN, and a calculation can end in one that is up to 0.1 eV per atom above the lowest, with another gap and another ranking of the magnetic orders. In our tests against measurement, r²SCAN bound trivalent americium too weakly, by about 0.8 eV for each Am atom, and tetravalent by 0.4. So it can make americium divalent where it really isn't.", "The moments on americium are the spins alone, without the orbital moment. In trivalent americium, the usual kind, the orbital moment cancels the spin, so americium may really have no moment.", "Americium has no stable isotope, so this crystal is radioactive.", "Its two gaps alone don't show whether spin–orbit coupling has inverted the bands.", "r²SCAN+U+rVV10 can choose the wrong magnetic order, or give one to a crystal that really has none."], "caution": "Some of these results are doubtful; see the notes after them.", "values": {"formation_energy_eV_per_atom": -0.991, "energy_above_hull_meV_per_atom": 99, "band_gap_eV": 0.0, "states_at_fermi_level_per_eV_per_atom": 0.18, "unenhanced_sommerfeld_coefficient_mJ_per_K2_per_mol_of_atoms": 0.43, "density_g_per_cm3": 5.42, "volume_Å3_per_atom": 30.12, "magnetic_order": "ferrimagnetic", "kind_of_order_is_decided_in_this_method": true, "net_moment_μB_per_formula_unit": 4.0, "formation_energy_with_spin_orbit_eV_per_atom": -1.023, "band_gap_with_spin_orbit_eV": 0.08, "dimensions_of_bonding": 2, "is_polar": false, "nearest_neighbours_Å": {"Cu–Br": 2.46, "Am–Br": 2.7}, "neighbours": {"Cu": "6 Br (4 at 2.46 and 2 at 2.93 Å) [CuBr₆ octahedron, uneven bonds]", "Am": "6 Br (2 at 2.70 and 4 at 2.82 Å) [AmBr₆ octahedron, angles 78 to 102°]", "Br1": "1 Am at 2.70 Å and 1 Cu at 2.93 Å", "Br2": "1 Cu at 2.46 Å and 1 Am at 2.82 Å"}, "shortest_distances_of_other_pairs_Å": {"Cu–Am": 3.88}, "lowest_mixture_of_other_formulas": [{"formula": "AmBr3", "space_group": "Cmcm", "share_of_atoms": 0.5, "formation_energy_eV_per_atom": -1.842, "structure_is_by_analogy": true}, {"formula": "CuBr2", "space_group": "C2/m", "share_of_atoms": 0.375, "formation_energy_eV_per_atom": -0.451, "structure_is_from": "the Materials Project"}, {"formula": "Br2", "share_of_atoms": 0.125}], "energy_above_that_mixture_meV_per_atom": 99}, "structure": {"cell": {"a": 6.988, "b": 11.061, "c": 6.674, "beta": 110.91}, "sites": [["Cu", "2a", 0, 0, 0], ["Am", "2d", 0, 0.5, 0.5], ["Br", "4i", 0.2627, 0, 0.743], ["Br", "8j", 0.2092, 0.1606, 0.2291]], "relaxed_in": "r²SCAN+U+rVV10 (U = 3 eV on Cu)", "before_relaxation": {"source": "a guess, made by putting other elements into a known structure and scaling its cell", "space_group": "C2/m", "cell": {"a": 7.076, "b": 12.774, "c": 7.069, "beta": 114.59}, "sites": [["Cu", "2a", 0, 0, 0], ["Am", "2d", 0, 0.5, 0.5], ["Br", "4i", 0.2769, 0, 0.7244], ["Br", "8j", 0.2446, 0.1527, 0.2449]]}}, "notes_on_the_results": {"notes": ["The states at the Fermi level are averaged over about 0.1 eV. Its bands overlap so little that this average may be what gives it most of them, so they and the Sommerfeld coefficient are only rough.", "Through its 6 Br, Cu shares edges with 2 Am, and corners with 2 Am. Through its 6 Br, Am shares edges with 2 Cu, and corners with 2 Cu.", "The strongest bonds, judged by their lengths, form layers, and the shortest contact between those is Br–Br at 3.76 Å.", "The formation energy is relative to Cu's fitted energy, double hcp Am (antiferromagnetic in r²SCAN+rVV10, unlike the real metal) and solid Br₂.", "Occupations of the d shells' natural orbitals, out of 1 for each spin, with U = 3 eV on Cu: Cu, majority 1.00 × 4, 0.99 and minority 1.00 × 3, 0.98, 0.58.", "The electrons with a U may settle in several states, and this is the lowest that a search found in this cell.", "Any gap is under 0.05 eV, as the valence and conduction bands touch or nearly do. They are at most 0.02 eV apart. r²SCAN puts the filled 5f levels of americium too high and the empty ones too low, which can close a gap, and then makes its magnetic order unreliable.", "The crystal comes out as a metal with its U, which suits insulators: a U favours moments, and an order of charges or orbitals that would open a gap can be missed."]}, "run_times": {"relaxation_and_ground_state": ["r²SCAN+U+rVV10 single point, 11 runs (8 atoms, spin-polarised): from 24 s (3×3×3 k-mesh, light settings) to 1.9 min (36 k-points) on 4 vCPUs (Intel Xeon), summing to 11 min.", "r²SCAN+U+rVV10 single point, 13 runs (spin-polarised, light settings): from 19 s (8 atoms, 128 k-points) to 3.5 min (32 atoms, 36 k-points) on 16 vCPUs (Intel Xeon), summing to 12 min.", "r²SCAN+U+rVV10 search for the lowest filling of the orbitals, 2 runs (8 atoms, spin-polarised, light settings): 39 s (18 k-points) and 54 s (8 k-points) on 4 vCPUs (Intel Xeon).", "r²SCAN+U+rVV10 relaxation, 5 runs (spin-polarised): from 67 s (8 atoms, 180 k-points, 2 steps) to 7.8 min (8 atoms, 135 k-points, 14 steps) on 16 vCPUs (Intel Xeon), summing to 21 min.", "r²SCAN+U+rVV10 single point with band energies, 4 runs (8 atoms, 448 k-points, spin-polarised): from 78 s (bands at 15 k-points) to 2.5 min (bands at 44 k-points) on 16 vCPUs (Intel Xeon), summing to 7.7 min.", "r²SCAN+U+rVV10 single point with density of states (8 atoms, 84 k-points, 672-point k-mesh for the density of states, spin-polarised): 67 s on 16 vCPUs (Intel Xeon).", "r²SCAN+U+rVV10+SOC single point with density of states (8 atoms, 84 k-points, 672-point k-mesh for the density of states): 4.4 min on 16 vCPUs (Intel Xeon).", "r²SCAN+U+rVV10+SOC single point with band energies, 2 runs (8 atoms, 84 k-points): 2.5 min (bands at 20 k-points) and 4.2 min (with a search for the band edges over many further k-points) on 16 vCPUs (Intel Xeon).", "Together these used 15 vCPU-hours."]}}